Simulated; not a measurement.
{"formula": "Hf4AuGeN2", "space_group": "P-6m2", "property": "Bader charges", "method": {"name": "r²SCAN, with Bader's analysis of the density", "program": "our DFT code", "known_error": "In our tests on over 100 crystals, our DFT code's and VASP's mean charges of an element differed by 0.01 e in the median, and by about 0.3 e at most, in perchlorates, where our DFT code's match a calculation with all the electrons."}, "notes": ["Sites are numbered by element in the order of the structure's list, and are given only where an element's atoms differ by 0.05 e or more.", "A Bader charge is not an oxidation state: in a salt it's usually smaller, and in an alloy it also counts how the atoms share the space.", "Our own script averages the atoms' charges, and gives any maximum of the density on a bond between two like atoms of a non-metal or metalloid to those atoms.", "Electrons between the atoms, as in an electride, count as an atom's unless the density has a maximum there.", "The values leave out spin–orbit coupling."], "structure": {"cell": {"a": 3.244, "c": 13.61}, "sites": [["Hf", "2g", 0, 0, 0.3462], ["Hf", "2h", "1/3", "2/3", 0.1625], ["Au", "1a", 0, 0, 0], ["Ge", "1d", "1/3", "2/3", 0.5], ["N", "2i", "2/3", "1/3", 0.2522]], "relaxed_in": "r²SCAN", "starting_structure": "a calculated one from the Open Quantum Materials Database"}, "values": {"mean_charges_e": {"Hf": 1.69, "Au": -1.53, "Ge": -1.22, "N": -2.01}, "charges_of_unlike_sites_e": {"Hf1": 1.58, "Hf2": 1.79}, "mean_basin_volumes_Å3": {"Hf": 13.2, "Au": 25.1, "Ge": 22.2, "N": 12.0}}, "ground_state": {"method": "r²SCAN", "program": "our DFT code", "energy_above_hull_meV_per_atom": 116, "magnetic_order": "none"}, "run_times": {"this_property": ["Our DFT code, r²SCAN single point with Bader charges (8 atoms, 900 k-points): 35 s on 4 vCPUs (Intel Xeon)."]}}